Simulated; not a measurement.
{"formula": "BaBiSbO6", "space_group": "P-31c", "property": "point defect", "of": {"defect": "K on Ba's site"}, "method": {"name": "DD-RSH-CAM supercell at one k-point, with the atoms held where r²SCAN left them after a search in PBEsol, and corrected for its size", "program": "VASP 6.6.1, with our DFT code for the band gap and the permittivities, and pydefect 0.10.1 for the correction", "known_error": "Four deep acceptors' levels were 0.4 to 1.2 eV deeper than measured."}, "notes": ["Charges from +3 to −1 were calculated, in a supercell of 54 atoms whose images lie 9.5 Å apart. There, at one mean-value k-point, away from Γ, VASP relaxed 15 defect structures with PBEsol, and then, with r²SCAN, the best at each charge that the defect held. A relaxation stops, often at its first step in the second functional, once it is predicted to gain under 4 meV more in the first or 8 meV in the second, and that gain is counted. One that runs out of steps may have up to 50 meV left. The size correction (after Kumagai and Oba) uses a static permittivity of 8.1 to 11.6 by axis.", "This K has no valence electron left to give once the defect's charge is −1, so at +1 the further holes are on the host's atoms. Only the nearest neighbours are listed, so longer bonds may be left out.", "The remaining notes are on the crystal's structure and ground state.", "The gap in r²SCAN is typically 20 to 30% too narrow, by our tests."], "caution": "Some of these results are doubtful; see the notes after them.", "structure": {"cell": {"a": 5.469, "c": 11.574}, "sites": [["Ba", "2b", 0, 0, 0], ["Bi", "2c", "1/3", "2/3", 0.25], ["Sb", "2d", "2/3", "1/3", 0.25], ["O", "12i", 0.0149, 0.39, 0.6507]], "relaxed_in": "r²SCAN", "starting_structure": "a calculated one from the Alexandria database"}, "values": {"host_band_gap_eV": 4.94, "stable_charges": [1, 0, -1], "transition_levels": [{"charges": "+1/0", "above_valence_band_eV": 1.79, "below_conduction_band_eV": 3.15}, {"charges": "0/-1", "above_valence_band_eV": 2.15, "below_conduction_band_eV": 2.79}]}, "ground_state": {"method": "r²SCAN", "program": "our DFT code", "energy_above_hull_meV_per_atom": 3, "magnetic_order": "none"}, "notes_on_the_results": {"notes": ["VASP then ran DD-RSH-CAM on four of the defect's structures and on the perfect cell, with the atoms held. Those are the states that were stable in r²SCAN or might become so, and the hybrid hasn't tested any other charge. The valence-band top is the perfect cell's highest level, moved by r²SCAN's step from its k-point to the true top, and the gap of 4.9 eV is DD-RSH-CAM's by our DFT code. These values leave out spin–orbit coupling, which widens the ground state's gap by 0.03 eV. DD-RSH-CAM's share of exact exchange falls from 100% at short range to 28% at long range, which is the inverse of the crystal's electronic permittivity, and is half way between at 0.4 Å.", "As the Fermi level rises through the gap, the defect's charge goes from +1 to 0, then −1. (+1/0) lies 1.79 eV above the valence-band top and 3.15 eV below the conduction-band bottom. (0/−1) lies 2.15 eV above the valence-band top and 2.79 eV below the conduction-band bottom.", "Counting from the valence-band top, the study from r²SCAN's energies, in HSE06's gap of 3.4 eV, has (+1/0) unsettled at 0.50 eV; (0/−1) at 1.07 eV. That puts (0/−1) 2.29 eV below HSE06's conduction-band bottom. That study's energy at a charge of 0 isn't plain r²SCAN's, whose self-interaction tends to spread a carrier. The trapped hole's energy is taken from its orbital, as calculated in the same structure without that carrier.", "At a charge of −1, it has 6 O at 2.75 Å, where Ba had 6 O at 2.72 Å. At a charge of 0, with one unpaired electron and 84% of the atoms' spin on one O, it has 6 O at 2.65 to 2.80 Å, where Ba had 6 O at 2.72 Å. At a charge of +1, it has 6 O at 2.63 to 2.80 Å, where Ba had 6 O at 2.72 Å, and one O atom has moved 1.2 Å off its site, and two O have formed a bond of 1.51 Å.", "At a charge of 0, DD-RSH-CAM leaves a force of 1.5 eV/Å, net of any in the perfect cell, on an atom, so that state might gain up to some tenths of an eV by relaxing. With self-interaction taken out, the study in r²SCAN traps a hole 1.07 eV from the valence-band top, at a charge of 0. Methods can differ by half an eV or more on such a carrier, even on one structure.", "In the study in r²SCAN, the last hole at a charge of +1 is bound hardly more deeply, if at all, than one that traps itself in the perfect crystal, which gains 0.76 eV with its self-interaction avoided. So it may belong or pass to the host, and that charge may not be stable. In our tests on nine oxides of Zn, Cd or main-group metals, DD-RSH-CAM's gap was always wider than the measured one, by 0.7 eV on average. So this gap may be too wide, and levels may lie nearer one edge or both than is given."]}, "run_times": {"this_property": ["Our DFT code, r²SCAN DFPT permittivity and Born charges with their ground state (18 atoms, 75 k-points, further k-points of its own for the field's response): 16 s on 16 vCPUs (AMD EPYC).", "Our DFT code, RPA@r²SCAN dielectric matrix at one q-point with its ground state (18 atoms, 4 k-points, 1,251 empty bands, 150 eV screening cutoff): 27 s on 16 vCPUs (AMD EPYC).", "Our DFT code, DD-RSH-CAM single point (18 atoms, 48 k-points): 47 s on 16 vCPUs (AMD EPYC).", "Our DFT code, DD-RSH-CAM's screened stand-in single point with band energies (18 atoms, 48 k-points, bands at 1 k-point): 82 s on 16 vCPUs (AMD EPYC).", "Our DFT code, r²SCAN single point (18 atoms, 48 k-points): 9 s on 4 vCPUs (AMD EPYC).", "Our DFT code, HSE06 single point with band energies (18 atoms, 48 k-points, bands at 1 k-point): 61 s on 16 vCPUs (AMD EPYC).", "Our DFT code, r²SCAN single point with band energies (18 atoms, 75 k-points, bands at 4 k-points): 12 s on 4 vCPUs (AMD EPYC).", "Our DFT code, r²SCAN DFPT Γ-point phonons, permittivity and Born charges with their ground state (18 atoms, 75 k-points, further k-points of its own for the field's response): 55 s on 16 vCPUs (AMD EPYC).", "pydefect, finite-size charge corrections, 21 runs: 2 to 3 s each on 4 vCPUs, summing to 47 s.", "Its runs, timed or not, include those on the perfect crystal, and the semilocal search for the defect's structures."]}}